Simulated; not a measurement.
{"formula": "Zr3TiO8", "space_group": "I-42m", "property": "band gap", "method": {"name": "HSE06, without phonons or spin–orbit coupling, but for the values that name the coupling", "program": "dft", "known_error": "In our tests on 35 oxides of early transition metals to which it gave over 4 eV, HSE06's gap was always wider than the measured one, mostly an edge of absorption, by 1.0 eV on average."}, "notes": ["Coordinates of k are in the reciprocal axes of the conventional cell."], "structure": {"cell": {"a": 5.041, "c": 10.46}, "sites": [["Zr", "2a", 0, 0, 0], ["Zr", "4d", 0, 0.5, 0.25], ["Ti", "2b", 0, 0, 0.5], ["O", "8i", 0.2074, 0.2074, 0.157], ["O", "8i", 0.2222, 0.2222, 0.4084]], "relaxed_in": "r²SCAN", "starting_structure": "a calculated one from the Materials Project"}, "values": {"band_gap_eV": 5.13, "gap_type": "indirect", "valence_top_at": "zone-boundary point k = (0, 0, 1)", "conduction_bottom_at": "zone-boundary point k = (0.5, 0.5, 0)", "least_direct_gap_eV": 5.2, "least_direct_gap_at": "zone-boundary point k = (0, 0, 1)", "band_gap_with_spin_orbit_eV": 5.12}, "ground_state": {"method": "r²SCAN", "program": "dft", "energy_above_hull_meV_per_atom": 22, "band_gap_eV": 3.88, "magnetic_order": "none"}, "notes_on_the_results": {"notes": ["The gap with spin–orbit coupling is HSE06's, less the 0.01 eV that the coupling takes from the gap in r²SCAN on this structure."]}, "run_times": {"this_property": ["HSE06 single point with band energies (12 atoms, 75 k-points, bands at 6 k-points): 52 s on 16 vCPUs (AMD EPYC).", "r²SCAN+SOC single point with band energies (12 atoms, 75 k-points, with a search for the band edges): 45 s on 16 vCPUs (AMD EPYC).", "Together these used 26 vCPU-minutes.", "Of these, the runs added for a study of the band edges with spin–orbit coupling used 12 vCPU-minutes."]}}